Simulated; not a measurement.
{"formula": "Y2CuFeO6", "space_group": "P2_1/c", "property": "relaxed structure and formation energy", "method": {"name": "r²SCAN+U (U = 2.5 eV on Fe)", "program": "dft", "known_error": "On oxides and halides with a U in our tests, it missed measured formation enthalpies by 0.03 eV per atom and volumes by 1% on average. Its competing phases and elements may have used one too. Put on one zero, their energies agreed within 0.13 meV per atom in nine of ten, but about one magnetic run in fifty ended in another state."}, "notes": ["A learned potential took the relaxation's first steps, and DFT finished it. No distortion of lower symmetry was looked for, except any that an order of spins or orbitals brings, so the crystal may be unstable against one.", "The hull is built from a list of measured and predicted phases of these elements, in the same method. Most of those were relaxed by a learned potential and then loosely by DFT, which in a few left the potential's cell as it was.", "The energies of the metals with a U, and of O₂, F₂ and Cl₂, each have a shift that is fitted to measured formation enthalpies.", "A label such as O1 counts that element's sites, in the structure's order.", "The formation energy is relative to hcp Y (ferromagnetic in r²SCAN, unlike the real metal; the moments lower that metal by about 40 meV per Y atom), fcc Cu, Fe's fitted energy and O₂'s fitted energy.", "Our list of phases has no other structure of this formula, so none was compared.", "r²SCAN binds monovalent Cu in oxides too weakly against divalent Cu and the metal, by about 0.1 eV for each Cu atom in our test against measurement. So it makes Cu₂O unstable against CuO and Cu, though the real one is stable.", "r²SCAN+U can choose the wrong magnetic order, or give one to a crystal that really has none."], "caution": "Some of these results are doubtful; see the notes after them.", "values": {"formation_energy_eV_per_atom": -2.625, "energy_above_hull_meV_per_atom": 8, "band_gap_eV": 0.84, "gap_is_direct": false, "least_direct_gap_eV": 0.98, "density_g_per_cm3": 5.93, "volume_Å3_per_atom": 11.0, "magnetic_order": "ferrimagnetic", "kind_of_order_is_decided_in_this_method": true, "net_moment_μB_per_formula_unit": 3.0, "dimensions_of_bonding": 3, "is_polar": false, "nearest_neighbours_Å": {"Fe–O": 1.97, "Cu–O": 1.98, "Y–O": 2.24}, "neighbours": {"Y": "8 O at 2.24 to 2.66 Å [1 more O at 3.14 Å]", "Cu": "6 O (2 at 1.98, 2 at 2.00 and 2 at 2.02 Å) [CuO₆ octahedron]", "Fe": "6 O (2 at 1.97, 2 at 1.98 and 2 at 2.01 Å) [FeO₆ octahedron]", "O1": "1 Fe at 1.98 Å, 1 Cu at 2.02 Å (Fe–O–Cu 146°) and 3 Y (1 at 2.29, 1 at 2.47 and 1 at 2.63 Å)", "O2": "1 Cu at 2.00 Å, 1 Fe at 2.01 Å (Cu–O–Fe 146°) and 3 Y (1 at 2.29, 1 at 2.47 and 1 at 2.66 Å)", "O3": "1 Fe at 1.97 Å, 1 Cu at 1.98 Å (Fe–O–Cu 145°) and 2 Y at 2.24 and 2.29 Å"}, "shortest_distances_of_other_pairs_Å": {"Y–Cu": 3.04, "Y–Fe": 3.04, "Y–Y": 3.69, "Cu–Fe": 3.77}, "lowest_mixture_of_other_formulas": [{"formula": "YFeO3", "space_group": "Pnma", "share_of_atoms": 0.5, "formation_energy_eV_per_atom": -2.871, "structure_is_from": "the Materials Project"}, {"formula": "YCu2O4", "space_group": "C2/c", "share_of_atoms": 0.35, "formation_energy_eV_per_atom": -1.995, "structure_is_from": "the Materials Project"}, {"formula": "Y2O2(O2)", "space_group": "C2/m", "share_of_atoms": 0.15, "formation_energy_eV_per_atom": -3.329, "structure_is_by_analogy": true}], "energy_above_that_mixture_meV_per_atom": 8}, "structure": {"cell": {"a": 5.246, "b": 5.57, "c": 9.153, "beta": 124.63}, "sites": [["Y", "4e", 0.2309, 0.0713, 0.7497], ["Cu", "2a", 0, 0, 0], ["Fe", "2d", 0.5, 0, 0.5], ["O", "4e", 0.1411, 0.1955, 0.4463], ["O", "4e", 0.2523, 0.6984, 0.445], ["O", "4e", 0.3563, 0.0351, 0.25]], "relaxed_in": "r²SCAN+U (U = 2.5 eV on Fe)", "before_relaxation": {"source": "a calculated one from the Alexandria database", "space_group": "P2_1/c", "cell": {"a": 5.3, "b": 5.64, "c": 9.245, "beta": 124.5}, "sites": [["Y", "4e", 0.2295, 0.0723, 0.7494], ["Cu", "2a", 0, 0, 0], ["Fe", "2d", 0.5, 0, 0.5], ["O", "4e", 0.1405, 0.1938, 0.4451], ["O", "4e", 0.2513, 0.6989, 0.443], ["O", "4e", 0.3605, 0.0375, 0.2508]]}}, "notes_on_the_results": {"notes": ["Through its 8 O, Y shares faces with 1 Cu and 1 Fe, edges with 4 Y, 2 Cu and 2 Fe, and corners with 6 Y, 1 Cu and 1 Fe. Through its 6 O, Cu shares faces with 2 Y, edges with 4 Y, and corners with 2 Y and 6 Fe. Through its 6 O, Fe shares faces with 2 Y, edges with 4 Y, and corners with 2 Y and 6 Cu.", "Occupations of the d shells' natural orbitals, out of 1 for each spin, with U = 2.5 eV on Fe: Fe, majority 1.00 × 3, 0.96, 0.95 and minority 0.30, 0.28, 0.11 × 2, 0.10.", "The band gap is indirect, from the zone-boundary point k = (0.5, 0, 0) to a point near k = (0.33, 0.43, −0.33). Both edges of the gap belong to the majority spin. The least direct gap within one spin lies at the zone-boundary point k = (0, 0.5, 0.5). Here k is in the reciprocal axes of the conventional cell.", "The crystal has moments on Cu, which has no U, and in our tests on such compounds the gap in r²SCAN+U was typically a third of HSE06's."]}, "run_times": {"relaxation_and_ground_state": ["The learned potential PET-OMat, first guess at the structure, which DFT may not use (20 atoms): 8 s on 4 vCPUs (AMD EPYC).", "r²SCAN+U single point (20 atoms, 48 k-points, spin-polarised): 4.2 min on 4 vCPUs (AMD EPYC).", "r²SCAN+U single point (20 atoms, 90 k-points, spin-polarised, light settings): 21 s on 16 vCPUs (AMD EPYC).", "r²SCAN+U relaxation, 3 runs (spin-polarised): from 22 s (20 atoms, 90 k-points, 5 steps) to 59 s (40 atoms, 50 k-points, 5 steps) on 16 vCPUs (AMD EPYC), summing to 1.8 min.", "r²SCAN+U single point, 23 runs (spin-polarised): from 10 s (20 atoms, 96 k-points, light settings) to 2.4 min (80 atoms, 32 k-points, light settings) on 16 vCPUs (AMD EPYC), summing to 15 min.", "r²SCAN+U single point, 2 runs (20 atoms): 14 s (90 k-points, light settings) and 20 s (48 k-points, spin-polarised) on 4 vCPUs (AMD EPYC).", "r²SCAN+U single point with band energies, 2 runs (20 atoms, 200 k-points, spin-polarised): 27 s (bands at 182 k-points) and 27 s (bands at 46 k-points) on 16 vCPUs (AMD EPYC).", "Together these used 5.1 vCPU-hours."]}}